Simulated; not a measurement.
{"formula": "Ge13Sb13Te32", "space_group": "P1", "property": "orbital make-up of the electronic states", "method": {"name": "r²SCAN+rVV10, with Löwdin's projections of the states", "program": "our DFT code", "known_error": "In our tests on 61 crystals, our DFT code and VASP agreed within 0.05 eV on a centre and 1 point on a share nine times in ten, but another choice of orbitals often changes a share by 10 to 60% of itself, and typically moves a centre by 0.1 eV, or by 0.3 for an early metal's d and 0.7 for a metal's p."}, "notes": ["Our DFT code projects the states on free atoms' orbitals, made orthogonal by Löwdin's method, and our own script averages over energy, so counts and shares are approximate.", "A shell's centre is the mean energy of the middle 80% of its filled states, over all its element's atoms, and its marks are the means around their 10% and 90% points. Its count includes its share of the bonds, so a formally empty shell has one too.", "Energies are from the Fermi level, and states are counted down to −17 eV. A shell may have gaps between its marks, so its centre is a mean and needn't be a level. Weight in a distant band can pull a mark far out, and the centre too.", "Densities of states are of both spins, and are converged to about 5%, except beside narrow peaks and in dips. Those at the Fermi level are averaged over about 0.1 eV, so beside a steep edge they take in its tail.", "The rest of the states lies in shells that aren't named, such as most elements' outer s, or in no orbital, as between the atoms.", "These states are calculated without spin–orbit coupling, which would split Sb 5p and Te 5p."], "values": {"filled_shells": {"Ge 4s": {"electrons_per_atom": 1.8, "centre_eV": -7.73, "lower_mark_eV": -11.7, "upper_mark_eV": -1.6}, "Ge 4p": {"electrons_per_atom": 2.2, "centre_eV": null, "lower_mark_eV": null, "upper_mark_eV": -1.5}, "Sb 5s": {"electrons_per_atom": 1.9, "centre_eV": -9.45, "lower_mark_eV": -12.9, "upper_mark_eV": -3.0}, "Sb 5p": {"electrons_per_atom": 2.8, "centre_eV": -4.15, "lower_mark_eV": null, "upper_mark_eV": -1.7}, "Te 5s": {"electrons_per_atom": 1.8, "centre_eV": -11.51, "lower_mark_eV": -13.0, "upper_mark_eV": -6.8}, "Te 5p": {"electrons_per_atom": 4.2, "centre_eV": -3.04, "lower_mark_eV": -6.8, "upper_mark_eV": -1.0}}, "states_at_the_fermi_level_per_eV_per_atom": 0.16, "mean_states_per_eV_per_atom_in_ranges_from_the_fermi_level": {"−1.5 to 0 eV": 0.44, "−0.3 to 0 eV": 0.058, "0 to 0.3 eV": 0.24, "0 to 1.5 eV": 0.44}, "shares_at_the_fermi_level_percent": {"Sb 5p": 49, "Te 5p": 24, "Ge 4p": 13, "Te 5s": 7, "Ge 4s": 2, "Sb 5s": 1, "the rest": 3}, "states_at_the_fermi_level_per_eV_per_atom_of_its_element": {"Ge 4s": 0.014, "Ge 4p": 0.094, "Sb 5s": 0.01, "Sb 5p": 0.34, "Te 5s": 0.019, "Te 5p": 0.068}}, "structure": {"cell": {"a": 12.142, "b": 12.187, "c": 12.191, "alpha": 88.26, "beta": 89.83, "gamma": 89.71}, "sites": [["Ge", "1a", 0, 0, 0], ["Ge", "1a", -0.0006, 0.0104, 0.4867], ["Ge", "1a", 0.2405, 0.7397, 0.9932], ["Ge", "1a", 0.2627, 0.0073, 0.7356], ["Ge", "1a", 0.258, 0.4947, 0.7326], ["Ge", "1a", 0.2688, 0.5014, 0.2385], ["Ge", "1a", 0.4902, 0.5019, 0.4904], ["Ge", "1a", 0.4968, 0.722, 0.2219], ["Ge", "1a", 0.4978, 0.5011, 0.0015], ["Ge", "1a", 0.7593, 0.9951, 0.7311], ["Ge", "1a", 0.7632, 0.2457, 0.4839], ["Ge", "1a", 0.7735, 0.4943, 0.2368], ["Ge", "1a", 0.9938, 0.5024, 0.4897], ["Sb", "1a", 0.0084, 0.2434, 0.7067], ["Sb", "1a", 0.2511, 0.0118, 0.241], ["Sb", "1a", 0.2421, 0.7248, 0.4871], ["Sb", "1a", 0.2457, 0.2464, 0.9934], ["Sb", "1a", 0.4933, 0.0161, 0.4907], ["Sb", "1a", 0.4969, 0.0018, 0.9916], ["Sb", "1a", 0.5028, 0.2521, 0.7068], ["Sb", "1a", 0.7333, 0.7366, 0.994], ["Sb", "1a", 0.7423, 0.7376, 0.4954], ["Sb", "1a", 0.748, 0.2492, 0.9961], ["Sb", "1a", 0.7636, 0.0058, 0.2359], ["Sb", "1a", 0.9925, 0.4975, -0.0001], ["Sb", "1a", 0.9961, 0.7365, 0.72], ["Te", "1a", 0.0001, 0.9675, 0.2214], ["Te", "1a", -0.003, 0.9872, 0.7166], ["Te", "1a", 0.0019, 0.4853, 0.7152], ["Te", "1a", 0.0043, 0.7377, 0.9692], ["Te", "1a", 0.2436, 0.9794, 0.9701], ["Te", "1a", 0.2408, 0.9876, 0.4786], ["Te", "1a", 0.2536, 0.2311, 0.7156], ["Te", "1a", 0.2435, 0.2431, 0.2272], ["Te", "1a", 0.2566, 0.4822, 0.4693], ["Te", "1a", 0.2562, 0.7241, 0.7215], ["Te", "1a", 0.2519, 0.7281, 0.2151], ["Te", "1a", 0.2579, 0.49, 0.9692], ["Te", "1a", 0.4985, 0.4885, 0.7144], ["Te", "1a", 0.4979, 0.4844, 0.222], ["Te", "1a", 0.4951, 0.7289, 0.967], ["Te", "1a", 0.4983, 0.729, 0.4641], ["Te", "1a", 0.4978, 0.9763, 0.225], ["Te", "1a", 0.4956, 0.9768, 0.7224], ["Te", "1a", 0.5012, 0.2405, 0.9708], ["Te", "1a", 0.5034, 0.2462, 0.4654], ["Te", "1a", 0.7367, 0.2388, 0.2284], ["Te", "1a", 0.7464, 0.488, 0.9642], ["Te", "1a", 0.7467, 0.7252, 0.2244], ["Te", "1a", 0.7546, 0.2298, 0.7135], ["Te", "1a", 0.7497, 0.7324, 0.7241], ["Te", "1a", 0.7596, 0.4821, 0.4671], ["Te", "1a", 0.7545, 0.988, 0.968], ["Te", "1a", 0.7529, 0.9919, 0.4762], ["Te", "1a", 0.9972, 0.234, 0.4653], ["Te", "1a", 0.9999, 0.4769, 0.227], ["Te", "1a", 0.9966, 0.7299, 0.4651], ["Te", "1a", 0.9999, 0.2291, 0.9689]], "relaxed_in": "r²SCAN+rVV10", "starting_structure": "a calculated one from the Materials Project"}, "ground_state": {"method": "r²SCAN+rVV10", "program": "our DFT code", "energy_above_hull_meV_per_atom": 66, "magnetic_order": "none"}, "notes_on_the_results": {"notes": ["Part of Ge 4p lies far down, among the s bands, which pull its lower mark down to −10.8 eV, and can pull its centre too, which comes out at −4.04 eV, so neither is given as a value.", "Part of Sb 5p lies far down, among the s bands, which pull its lower mark down to −9.6 eV, so that isn't given as a value.", "Within 1.5 eV of the Fermi level the density of states, per eV and atom and averaged over about 0.1 eV, is highest (0.78) at −1.40 eV. Within 1.5 eV of the Fermi level it is lowest (0.003) at −0.30 eV."]}, "run_times": {"this_property": ["Our DFT code, r²SCAN+rVV10 single point with density of states (58 atoms, 3×3×3 k-mesh, 6×6×6 k-mesh for the density of states): 1.9 h on 16 vCPUs (Intel Xeon)."]}}